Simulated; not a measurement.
{"formula": "MnSO4", "space_group": "Cmcm", "property": "relaxed structure and ground state", "method": {"name": "B3LYP", "program": "dft", "in_general": "The crystal is relaxed with density functional theory in a plane-wave PAW code, using B3LYP, a hybrid functional that was fitted to molecules, with a fifth of exact exchange, with spin. DFT starts from a learned potential's guess (PET-MAD or PET-OMat) where that lies near the starting structure, and from the starting structure too where the guess goes far. A few collinear magnetic orders are tried wherever a moment survives, and the relaxation keeps the starting symmetry unless such an order lowers it. All this is at 0 K, for perfectly ordered crystals, without zero-point energy, spin–orbit coupling, a Hubbard U or long-range dispersion forces. Here r²SCAN relaxes each crystal first and searches its magnetic orders. B3LYP then relaxes it again on a coarser k-mesh, and its energy is corrected to the usual mesh by the change that r²SCAN shows between the two. In HSE06, where we tested it, that leaves an error of about 2 meV per atom in an insulator, and up to 20 in a metal. Where both functionals give a crystal no moments and a gap of over 0.15 eV, and r²SCAN shows that the coarser mesh displaces its structure, that is corrected in the same way."}, "structure": {"cell": {"a": 5.313, "b": 8.225, "c": 6.944}, "sites": [["Mn", "4a", 0, 0, 0], ["S", "4c", 0, 0.3464, 0.25], ["O", "8f", 0, 0.2475, 0.075], ["O", "8g", 0.2293, 0.4526, 0.25]], "relaxed_in": "B3LYP", "starting_structure": "a measured one from the Crystallography Open Database", "before_relaxation": {"space_group": "Cmcm", "cell": {"a": 5.267, "b": 8.046, "c": 6.848}, "sites": [["Mn", "4a", 0, 0, 0], ["S", "4c", 0, 0.35, 0.25], ["O", "8f", 0, 0.25, 0.058], ["O", "8g", 0.25, 0.469, 0.25]]}}, "values": {"volume_Å3_per_atom": 12.64, "density_g_per_cm3": 3.31, "formation_energy_eV_per_atom": -1.703, "band_gap_eV": 5.82, "least_direct_gap_eV": 5.84, "magnetic_order": "antiferromagnetic", "net_spin_moment_μB_per_formula_unit": 0.0, "largest_atomic_spin_moment_μB": 4.23}, "measured": ["Measured at an unlisted temperature: a = 5.267 Å, b = 8.046 Å and c = 6.848 Å (Neues Jahrbuch für Mineralogie. Monatshefte, page 210, 1958; COD 1538523). The relaxed volume is 4.6% larger. In the measured cell, the relaxed fractional coordinates put every atom within 0.18 Å of its measured place. One S atom's 4 nearest O in the measured crystal lie at a mean of 1.58 Å, and in the relaxed one the same atoms lie at a mean of 1.48 Å. Either the calculation or the measurement may be at fault, since published coordinates are often much less sure than the cell."], "notes_on_the_results": {"notes": ["Relaxed MnSO₄: space group Cmcm, 12 atoms in the primitive cell, 12.64 Å³ per atom, 3.31 g/cm³", "Neighbours: Mn has 6 O (2 at 2.10 and 4 at 2.29 Å) [MnO₆ octahedron, angles 78 to 102°]. S has 4 O (2 at 1.46 and 2 at 1.50 Å). O1 has 1 S at 1.46 Å and 1 Mn at 2.10 Å (S–O–Mn 138°). O2 has 1 S at 1.50 Å and 2 Mn at 2.29 Å. The shortest Mn–Mn distance is 3.47 Å.", "Formation energy: −1.703 eV per atom, from antiferromagnetic δ-Mn (space group Im-3m, not its usual form), orthorhombic S₈ (space group Fddd) and O₂ molecules.", "Magnetism: antiferromagnetic, with no net moment. Spins are opposed in all of the Mn–Mn pairs at 3.47 Å and in none at 4.90 Å. The spins form alternating (001) layers, 3.5 Å apart. The moments within atomic spheres, whose radii are about 0.4 of each atom's shortest bond and so grow with it, are Mn ±4.23 μB. r²SCAN searched the magnetic orders from nine collinear starts, and its best with opposed spins was then relaxed in B3LYP, as were parallel spins. In B3LYP it lies 7.9 meV per Mn below them. In r²SCAN itself, the best order with opposed spins lies 9.6 meV per Mn below parallel spins.", "r²SCAN had relaxed the crystal to 12.05 Å³ per atom.", "Band gap (B3LYP): 5.82 eV, indirect, from the zone-boundary point k = (0.5, 0.5, 0.5) to the zone-boundary point k = (0, 1, 0.5). The least direct gap is 5.84 eV, at the zone-boundary point k = (0, 1, 0.5). On this structure r²SCAN's gap is 3.81 eV, and its least direct gap is 3.85 eV. Here k is in the reciprocal axes of the conventional cell."]}, "run_times": {"this_calculation": ["r²SCAN single point, 16 runs (spin-polarised): from 4 s (12 atoms, 24 k-points) to 14 s (12 atoms, 288 k-points) on 4 vCPUs (AMD EPYC), summing to 2.1 min.", "r²SCAN single point, 2 runs (12 atoms, spin-polarised): 6 s (288 k-points) and 7 s (240 k-points) on 16 vCPUs (AMD EPYC).", "r²SCAN relaxation (12 atoms, 60 k-points, spin-polarised, 7 steps): 13 s on 4 vCPUs (AMD EPYC).", "r²SCAN relaxation (12 atoms, 288 k-points, spin-polarised, 5 steps): 16 s on 16 vCPUs (Intel Xeon).", "B3LYP single point, 2 runs (12 atoms, 24 k-points, spin-polarised): 14 to 17 s each on 16 vCPUs (Intel Xeon).", "PBEsol+U single point, 2 runs (12 atoms, 3×3×3 k-mesh, spin-polarised): 5 s each on 4 vCPUs (AMD EPYC).", "B3LYP single point, 2 runs (12 atoms, 24 k-points, spin-polarised): 27 to 29 s each on 16 vCPUs (AMD EPYC).", "B3LYP relaxation, 2 runs (12 atoms, 24 k-points, spin-polarised, 6 steps): 30 to 42 s each on 16 vCPUs.", "r²SCAN single point with band energies, 3 runs (12 atoms, 240 k-points, spin-polarised): from 9 s (bands at 130 k-points) to 13 s (bands at 53 k-points) on 16 vCPUs, summing to 32 s.", "B3LYP single point with band energies (12 atoms, 45 k-points, bands at 3 k-points, spin-polarised): 18 s on 16 vCPUs (AMD EPYC).", "Together these used 73 vCPU-minutes."]}}